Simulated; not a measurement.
{"formula": "Ag2VO(P2O7)", "space_group": "P2_1/c", "property": "electric field gradients and quadrupole couplings", "method": {"name": "r²SCAN+U (U = 1 eV on V)", "program": "dft", "known_error": "In our tests on 74 crystals, none a known magnet or with a U, 83 quadrupole couplings lay typically 10% from the measured ones, but small ones can be far off, and in four salts with nearly degenerate d orbitals Fe's Mössbauer splittings were mostly 1.6 to 3 times too large."}, "notes": ["The gradients are for atoms at rest. Vzz is the tensor's principal value of largest size. A coupling is the size of eQVzz/h, for the isotope's tabulated quadrupole moment Q (Stone, IAEA, INDC(NDS)-0833, 2021). A site's number counts its element's sites in the structure's order.", "The gradients are those of the magnetic state, whose order, uneven filling of the orbitals or slight distortion can give a site a gradient or an asymmetry that the structure's symmetry forbids. Where it makes a site's atoms differ, the largest is given. An NQR line leaves out the hyperfine field of that order, which would split it.", "The remaining notes are on the crystal's structure and ground state.", "r²SCAN+U can choose the wrong magnetic order, or give one to a crystal that really has none.", "A U can give moments to a compound with one d electron that really has none, as it does the metal SrVO₃, and VO₂, whose ions really pair."], "caution": "The crystal's structure or ground state is in some doubt; see the notes after the results.", "values": {"sites": {"Ag1": {"Vzz_1e21_V_per_m2": 11.1, "asymmetry": 0.35}, "Ag2": {"Vzz_1e21_V_per_m2": -6.36, "asymmetry": 0.53}, "V": {"Vzz_1e21_V_per_m2": 1.27, "asymmetry": 0.16, "Vzz_axis": "at 19° to its shortest bond (to O)", "isotope": "51V", "quadrupole_coupling_size_MHz": 1.6, "highest_NQR_line_MHz": 0.342}, "P1": {"Vzz_1e21_V_per_m2": 6.05, "asymmetry": 0.22}, "P2": {"Vzz_1e21_V_per_m2": 5.26, "asymmetry": 0.23}, "O1": {"Vzz_1e21_V_per_m2": 9.42, "asymmetry": 0.27, "isotope": "17O", "quadrupole_coupling_size_MHz": 5.83, "highest_NQR_line_MHz": 1.72}, "O2": {"Vzz_1e21_V_per_m2": 8.53, "asymmetry": 0.73, "isotope": "17O", "quadrupole_coupling_size_MHz": 5.28, "highest_NQR_line_MHz": 1.46}, "O3": {"Vzz_1e21_V_per_m2": 7.45, "asymmetry": 0.41, "isotope": "17O", "quadrupole_coupling_size_MHz": 4.61, "highest_NQR_line_MHz": 1.34}, "O4": {"Vzz_1e21_V_per_m2": 8.93, "asymmetry": 0.3, "isotope": "17O", "quadrupole_coupling_size_MHz": 5.53, "highest_NQR_line_MHz": 1.63}, "O5": {"Vzz_1e21_V_per_m2": 9.19, "asymmetry": 0.35, "isotope": "17O", "quadrupole_coupling_size_MHz": 5.69, "highest_NQR_line_MHz": 1.67}, "O6": {"Vzz_1e21_V_per_m2": 13.2, "asymmetry": 0.42, "isotope": "17O", "quadrupole_coupling_size_MHz": 8.15, "highest_NQR_line_MHz": 2.37}, "O7": {"Vzz_1e21_V_per_m2": 1.87, "asymmetry": 0.15, "isotope": "17O", "quadrupole_coupling_size_MHz": 1.16, "highest_NQR_line_MHz": 0.345}, "O8": {"Vzz_1e21_V_per_m2": 9.41, "asymmetry": 0.57, "isotope": "17O", "quadrupole_coupling_size_MHz": 5.82, "highest_NQR_line_MHz": 1.65}}}, "structure": {"cell": {"a": 7.669, "b": 13.746, "c": 6.278, "beta": 99.32}, "sites": [["Ag", "4e", 0.0323, 0.1448, 0.4246], ["Ag", "4e", 0.45, 0.2096, 0.3507], ["V", "4e", 0.2752, 0.5776, 0.7341], ["P", "4e", 0.1381, 0.1265, 0.965], ["P", "4e", 0.328, 0.5209, 0.2509], ["O", "4e", 0.0366, 0.6405, 0.6873], ["O", "4e", 0.1307, 0.0531, 0.1436], ["O", "4e", 0.2157, 0.2235, 0.0487], ["O", "4e", 0.2175, 0.5415, 0.0301], ["O", "4e", 0.2781, 0.5911, 0.4179], ["O", "4e", 0.2766, 0.0866, 0.8161], ["O", "4e", 0.3954, 0.6728, 0.8174], ["O", "4e", 0.4759, 0.0195, 0.2589]], "relaxed_in": "r²SCAN+U (U = 1 eV on V)", "starting_structure": "a measured one from the Crystallography Open Database"}, "ground_state": {"method": "r²SCAN+U", "program": "dft", "energy_above_hull_meV_per_atom": 0, "magnetic_order": "ferrimagnetic", "kind_of_order_is_decided_in_this_method": false}, "notes_on_the_results": {"notes": ["By Löwdin's projections, V's d orbitals hold 3.16 electrons, and dxy + dx²−y² − (dxz + dyz)/2 − dz² is +0.28, with z along the axis of Vzz. These counts move charge from anions to cations, so they compare only between sites with like neighbours, and to about 0.03 electron. A positive imbalance makes Vzz more positive, but uneven p orbitals, which aren't counted, often outweigh it.", "The remaining notes are on the crystal's structure and ground state.", "The magnetic order is undecided, since the lowest states are too close to rank with confidence.", "The gap depends on the order: in r²SCAN+U and on the same k-points, another state, with opposed spins and no net moment, has a gap that is 0.18 eV wider.", "The electrons with a U may settle in several states, and this is the lowest that a search found in this cell."]}, "run_times": {"this_property": ["r²SCAN+U single point with electric field gradients (52 atoms, 64 k-points, spin-polarised): 3.7 min on 16 vCPUs (AMD EPYC).", "r²SCAN+U single point (52 atoms, 64 k-points, spin-polarised): 6.2 min on 16 vCPUs (AMD EPYC).", "Together these used 2.6 vCPU-hours."]}}